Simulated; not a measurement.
{"formula": "ZnNi3O7", "space_group": "R-3", "property": "effective masses", "method": {"name": "r²SCAN+U without spin–orbit coupling or phonons, as the bare bands' conductivity masses, averaged over each edge's carriers at 300 K", "program": "The DFT code and BoltzTraP2 26.3.1", "known_error": "We have no test on bands as narrow as its holes', whose masses depend strongly on the functional and the U, and whose real carriers often hop as small polarons."}, "notes": ["A carrier's mass is the harmonic mean over directions.", "The distance to the next band is the least at one k-point, among the states within 0.1 eV of the edge.", "Coordinates of k are in the reciprocal axes of the conventional cell.", "The remaining notes are on the crystal's structure and ground state.", "In a compound of low-spin Fe, Co or Ni without moments, the gap in r²SCAN+U can be too wide as well as too narrow."], "caution": "Some of these results are doubtful; see the notes after them.", "values": {"electron_mass_mₑ": 1.9, "electron_masses_by_direction_mₑ": {"in the ab plane": 1.9, "along c": 2.1}, "electron_density_of_states_mass_mₑ": 5.5, "effective_density_of_conduction_states_at_300_K_per_cm3": 3.2e+20, "conduction_bottom_at": "near k = (0.29, 0.1, 0.06)", "distance_to_the_next_conduction_band_eV": 0.01, "hole_mass_mₑ": 28, "hole_masses_by_direction_mₑ": {"in the ab plane": 33, "along c": 21}, "hole_density_of_states_mass_mₑ": 30, "effective_density_of_valence_states_at_300_K_per_cm3": 4.1e+21, "valence_top_at": "zone-boundary point k = (0, 0.5, 1)", "distance_to_the_next_valence_band_eV": 0.0}, "structure": {"cell": {"a": 7.371, "c": 14.057}, "sites": [["Zn", "6c", 0, 0, 0.1249], ["Ni", "18f", 0.0474, 0.2403, 0.6663], ["O", "6c", 0, 0, 0.2645], ["O", "18f", 0.0453, 0.2378, 0.4007], ["O", "18f", 0.0534, 0.2643, 0.927]], "relaxed_in": "r²SCAN+U (U = 2.4 eV on Ni)", "starting_structure": "a guess, made by putting other elements into another crystal's structure, and relaxing or resizing it with learned potentials"}, "ground_state": {"method": "r²SCAN+U", "program": "dft", "energy_above_hull_meV_per_atom": 115, "magnetic_order": "none"}, "notes_on_the_results": {"notes": ["HSE06 puts the valence top near k = (0.11, 0.44, 0.33), so the holes' masses may differ from these.", "The gap of these bands, 1.45 eV, is well under HSE06's with spin–orbit coupling, 2.67, but HSE06 can overstate the gaps of such compounds, so either may be the nearer."]}, "run_times": {"this_property": ["r²SCAN+U single point with band energies, 6 runs (22 atoms, 175 k-points): from 8 s (bands at 2 k-points) to 59 s (bands at 272 k-points) on 16 vCPUs (AMD EPYC), summing to 3.0 min.", "BoltzTraP2, band interpolation and Boltzmann transport (22 atoms, 12 bands, 575 irreducible k-points): 12 s on 4 vCPUs (AMD EPYC).", "Together these used 49 vCPU-minutes."]}}